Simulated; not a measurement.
{"material": "amorphous SiO₂/largely crystalline HfO₂ with an oxide layer of 75% V and 25% La", "family": "dipole layers between amorphous silica and largely crystalline hafnia", "design": {"dopant": "La", "codopant": "V", "share": 75}, "added_cations_1e14_per_cm2": {"La": 1.81, "V": 5.44}, "method": "Learned potentials made this structure. NEP89 quenched the two films, and PET-MAD relaxed them, and then, with every mass set to 25 u, melted the middle of the stack at 5000 K, held it at 3200 K for 4.5 ps, cooled it to 1400 K in 9 ps and then to 100 K, and relaxed it. r²SCAN at 500 eV (PAW, Γ point, dipole correction) then relaxed it for up to 12 steps, towards 0.12 eV/Å. Atoms tagged 0 stayed where the potentials put them, and those tagged 2 moved as one body. The undoped stacks' and crystalline oxides' values were calculated beforehand in the DFT code, with the same PAW files. A threshold shift is the vacuum step of a blank, which is the same stack with a layer of HfO₂, less this stack's.", "check_against_measurements": "This method missed its check: for six elements, differences between mean shifts were 0.32 V off, where 0.25 was allowed and predicting no change gives 0.44. That supports a large change's direction, and not its size. The other quantities are unchecked. No measured shift was compared for V.", "limits": "There is no silicon channel, gate metal or fixed charge, and the layer was put at the interface by hand. The potentials have no explicit long-range electrostatics. PET-MAD's energies favour large dipoles more than r²SCAN's do, so it probably exaggerates differences between layers. The slab's free faces can set its gap. The melt's height is fixed by an assumed volume for each oxide, which the added thickness mostly repeats.", "note": "This is one small glass. Its step scatters from glass to glass by 0.6 to 1.2 V, depending on the layer, so only the mean of many is a prediction. A state's shares are as the DFT code divides it among the atoms, and another division would give other shares.", "zero_of_the_shifts": "The blank only adds HfO₂ to HfO₂, which should shift nothing, yet its vacuum step lies 0.26 ± 0.05 V from that of the stack with no layer, for an unknown cause. So the zero of these shifts is unsure by about that much, and those from the blank were mostly more negative than the measured ones.", "threshold_shift_of_all_cells_V": {"mean": -0.343, "standard_error": 0.073, "cells": 127, "mean_from_the_stack_with_no_layer": -0.077}, "r2SCAN": {"vacuum_step_hafnia_less_silica_eV": -0.727, "slab_gap_eV": 1.92, "highest_filled_state_shares": {"O": 0.95, "Si": 0.0, "Hf": 0.04, "V": 0.0, "La": 0.0}, "lowest_empty_state_shares": {"O": 0.26, "Si": 0.01, "Hf": 0.03, "V": 0.71, "La": 0.0}, "threshold_shift_V": -0.953, "largest_force_left_eV_per_angstrom": 0.676, "dopants": {"La": {"effective_coordination_number": 5.26, "oxygen_bond_angstrom": 2.391, "share_of_its_oxygens_on_Si": 0.3, "share_of_its_oxygens_on_Hf": 0.4}, "V": {"effective_coordination_number": 3.87, "oxygen_bond_angstrom": 1.734, "share_of_its_oxygens_on_Si": 0.15, "share_of_its_oxygens_on_Hf": 0.73}}, "Si_O_Si_bridges": 44, "oxygens_on_one_Si": 8, "O_O_bonds": 0}, "structure_from_the_learned_potentials": {"cell_angstrom": [10.5, 10.5, 30.0], "elements": "O O Si O O Si O Si Si O O O Si O O O O O O O O O O Si O O O O O Si Si O Si Si O O O O Si O O O O Si Si O Si Si Si O O Si Si O Si O O O Si O O O Si O Si O O Si O O O Si O O Hf O O O Hf O Hf O O O O O O Hf O O Hf O O O O O Hf O Hf O Hf O Hf O Hf Hf O Hf Hf Hf O Hf O O Hf O O Hf O Hf O Hf O O O O O O O O Hf Hf O Hf O O O O Hf O Hf O O O O V O O La V O O O V O La V V O V O O O O O O O O O O", "tags": "10111001000001111011110001100110010111100010001010000010110100100001101012122121121112211211112112221122221222212121212211221221111211122221121211111111111111111111111111", "positions_angstrom": [[6.863, 7.313, 11.37], [4.267, 9.809, 8.848], [9.033, 2.074, 12.712], [1.032, 4.796, 11.965], [6.735, 3.034, 14.284], [1.011, 0.326, 6.801], [6.202, 9.382, 6.927], [9.532, 10.24, 12.225], [4.406, 6.244, 7.269], [1.91, 1.123, 5.699], [3.037, 5.492, 7.66], [6.726, 3.792, 5.24], [10.164, 8.204, 6.688], [1.166, 6.526, 9.972], [10.171, 1.246, 11.861], [0.307, 9.3, 12.57], [7.948, 2.655, 11.706], [7.624, 4.59, 7.658], [1.973, 9.426, 10.474], [8.68, 2.973, 17.981], [1.654, 3.549, 14.249], [3.329, 1.076, 10.3], [8.337, 10.475, 7.918], [10.288, 6.881, 9.229], [7.386, 8.302, 8.966], [1.951, 4.066, 9.461], [8.512, 9.478, 11.215], [5.408, 3.419, 7.521], [9.9, 5.67, 8.223], [1.929, 9.408, 12.104], [6.608, 6.754, 12.859], [10.489, 1.35, 7.506], [3.357, 1.663, 6.226], [1.856, 5.213, 10.607], [8.288, 2.269, 6.586], [9.23, 3.308, 13.742], [3.306, 5.763, 11.162], [2.663, 5.858, 13.753], [7.962, 8.103, 10.474], [9.252, 4.658, 5.736], [2.946, 2.609, 7.507], [0.332, 9.541, 6.075], [4.992, 6.619, 13.074], [2.288, 4.052, 7.835], [7.985, 3.82, 6.268], [8.599, 2.178, 9.222], [7.334, 2.448, 10.242], [4.647, 9.438, 7.307], [2.819, 10.319, 9.401], [0.233, 6.815, 6.053], [1.908, 10.267, 8.025], [6.268, 4.406, 8.511], [8.918, 1.454, 7.824], [4.84, 5.424, 5.903], [1.258, 4.929, 13.595], [10.433, 8.205, 8.302], [2.775, 8.067, 12.517], [6.605, 3.876, 9.962], [7.622, 9.087, 7.581], [9.206, 7.086, 10.394], [4.16, 0.255, 6.454], [5.475, 5.844, 8.478], [7.885, 4.151, 14.275], [4.175, 7.852, 7.06], [10.364, 5.351, 6.691], [8.543, 8.26, 6.528], [1.026, 4.237, 6.834], [3.456, 6.611, 12.524], [4.649, 1.276, 15.436], [4.233, 2.712, 5.31], [6.133, 1.374, 10.316], [5.255, 3.833, 5.925], [8.659, 8.041, 16.054], [6.779, 0.714, 24.7], [5.155, 2.249, 20.284], [6.782, 4.213, 24.71], [1.528, 0.712, 24.701], [0.745, 2.567, 18.919], [2.824, 9.454, 24.332], [0.868, 10.262, 18.146], [10.33, 9.548, 20.023], [9.549, 2.462, 22.941], [9.759, 5.596, 17.745], [1.86, 8.988, 20.146], [3.632, 4.708, 17.386], [9.221, 7.714, 24.753], [6.827, 5.96, 22.748], [3.628, 9.666, 20.81], [5.736, 4.033, 21.148], [6.824, 9.464, 22.743], [6.777, 5.537, 20.359], [5.38, 1.61, 18.386], [5.21, 8.268, 21.034], [6.106, 6.908, 16.083], [6.828, 2.47, 22.746], [8.524, 0.577, 13.376], [10.392, 6.17, 19.836], [1.576, 5.958, 22.748], [2.826, 2.458, 24.334], [6.78, 7.715, 24.702], [4.545, 0.064, 17.145], [1.724, 5.559, 19.526], [8.076, 9.46, 24.327], [4.296, 9.456, 22.941], [0.162, 0.712, 23.227], [8.076, 2.46, 24.331], [5.458, 0.425, 21.094], [8.076, 5.961, 24.333], [2.825, 5.956, 24.336], [0.161, 7.711, 23.227], [3.969, 7.708, 24.758], [1.86, 2.666, 20.672], [3.974, 4.206, 24.76], [8.675, 4.832, 19.962], [5.41, 7.708, 23.23], [7.412, 7.442, 20.073], [4.298, 5.958, 22.948], [9.34, 2.501, 20.14], [1.528, 7.708, 24.703], [0.165, 4.211, 23.231], [8.241, 4.741, 15.777], [7.44, 1.066, 18.237], [9.221, 0.708, 24.752], [9.548, 9.462, 22.935], [6.074, 9.593, 15.828], [3.969, 0.703, 24.754], [1.578, 2.468, 22.747], [3.292, 7.026, 18.185], [0.181, 0.989, 21.026], [3.841, 9.692, 18.817], [6.395, 1.106, 14.586], [5.415, 4.21, 23.235], [10.266, 7.694, 21.099], [10.163, 6.716, 16.106], [4.872, 5.825, 19.644], [4.301, 2.46, 22.947], [1.574, 9.459, 22.744], [9.224, 4.209, 24.754], [5.41, 0.708, 23.228], [8.343, 9.691, 20.697], [2.105, 8.586, 18.067], [1.532, 4.21, 24.709], [2.776, 1.352, 17.218], [9.549, 5.961, 22.944], [1.405, 7.433, 16.334], [6.998, 8.167, 15.541], [7.42, 5.423, 13.335], [5.492, 0.434, 12.791], [2.45, 1.552, 14.621], [8.302, 4.55, 17.59], [3.141, 1.141, 20.696], [7.105, 7.995, 13.804], [7.34, 2.207, 20.013], [3.427, 5.31, 18.936], [4.401, 2.713, 12.139], [3.677, 6.656, 15.97], [6.829, 9.043, 20.394], [4.717, 1.298, 11.476], [0.433, 1.591, 16.141], [1.12, 1.379, 17.614], [6.618, 9.736, 18.759], [0.201, 3.889, 21.073], [9.259, 0.708, 18.976], [3.301, 9.176, 16.402], [0.119, 5.759, 14.421], [6.842, 4.999, 18.216], [0.058, 7.885, 18.621], [7.428, 1.165, 16.29], [2.565, 0.169, 12.831], [3.461, 3.586, 19.922]]}, "structure_after_r2SCAN": {"cell_angstrom": [10.5, 10.5, 30.0], "elements": "O O Si O O Si O Si Si O O O Si O O O O O O O O O O Si O O O O O Si Si O Si Si O O O O Si O O O O Si Si O Si Si Si O O Si Si O Si O O O Si O O O Si O Si O O Si O O O Si O O Hf O O O Hf O Hf O O O O O O Hf O O Hf O O O O O Hf O Hf O Hf O Hf O Hf Hf O Hf Hf Hf O Hf O O Hf O O Hf O Hf O Hf O O O O O O O O Hf Hf O Hf O O O O Hf O Hf O O O O V O O La V O O O V O La V V O V O O O O O O O O O O", "tags": "10111001000001111011110001100110010111100010001010000010110100100001101012122121121112211211112112221122221222212121212211221221111211122221121211111111111111111111111111", "positions_angstrom": [[6.833, 7.101, 11.329], [4.267, 9.809, 8.848], [9.034, 1.838, 12.568], [1.037, 4.574, 11.873], [6.722, 2.783, 14.285], [1.011, 0.326, 6.801], [6.202, 9.382, 6.927], [9.572, 10.018, 12.12], [4.406, 6.244, 7.269], [1.91, 1.123, 5.699], [3.037, 5.492, 7.66], [6.726, 3.792, 5.24], [10.164, 8.204, 6.688], [1.145, 6.5, 9.996], [10.158, 1.033, 11.688], [0.334, 9.072, 12.459], [7.841, 2.405, 11.681], [7.624, 4.59, 7.658], [1.946, 9.438, 10.441], [8.621, 2.049, 17.523], [1.992, 3.627, 14.241], [3.293, 1.093, 10.27], [8.337, 10.475, 7.918], [10.288, 6.881, 9.229], [7.386, 8.302, 8.966], [1.921, 4.022, 9.423], [8.469, 9.304, 11.187], [5.408, 3.419, 7.521], [9.9, 5.67, 8.223], [1.96, 9.348, 12.07], [6.608, 6.488, 12.815], [10.489, 1.35, 7.506], [3.357, 1.663, 6.226], [1.832, 5.151, 10.573], [8.288, 2.269, 6.586], [9.251, 3.027, 13.62], [3.291, 5.71, 11.062], [2.466, 5.986, 13.52], [7.904, 7.956, 10.458], [9.252, 4.658, 5.736], [2.946, 2.609, 7.507], [0.332, 9.541, 6.075], [4.978, 6.319, 13.008], [2.288, 4.052, 7.835], [7.985, 3.82, 6.268], [8.599, 2.178, 9.222], [7.3, 2.419, 10.172], [4.647, 9.438, 7.307], [2.81, 10.314, 9.39], [0.233, 6.815, 6.053], [1.908, 10.267, 8.025], [6.268, 4.406, 8.511], [8.918, 1.454, 7.824], [4.84, 5.424, 5.903], [1.237, 4.831, 13.477], [10.433, 8.205, 8.302], [3.057, 8.146, 12.317], [6.642, 3.899, 9.968], [7.622, 9.087, 7.581], [9.171, 6.98, 10.359], [4.16, 0.255, 6.454], [5.475, 5.844, 8.478], [7.923, 3.875, 14.2], [4.175, 7.852, 7.06], [10.364, 5.351, 6.691], [8.543, 8.26, 6.528], [1.026, 4.237, 6.834], [3.474, 6.593, 12.403], [4.654, 0.594, 15.145], [4.233, 2.712, 5.31], [6.076, 1.376, 10.018], [5.255, 3.833, 5.925], [8.685, 7.358, 16.12], [7.119, -0.426, 24.228], [5.382, 1.149, 19.883], [7.122, 3.073, 24.238], [1.867, -0.428, 24.228], [0.808, 1.595, 18.487], [3.163, 8.314, 23.859], [1.05, 9.036, 17.678], [10.683, 8.351, 19.581], [9.889, 1.322, 22.469], [10.041, 4.436, 17.568], [2.209, 7.805, 19.678], [3.678, 3.46, 16.968], [9.56, 6.574, 24.28], [7.167, 4.82, 22.276], [4.002, 8.513, 20.308], [6.058, 2.913, 20.67], [7.164, 8.323, 22.271], [6.755, 4.681, 20.018], [5.55, 0.52, 17.971], [5.682, 6.983, 20.589], [6.14, 6.195, 15.828], [7.168, 1.33, 22.274], [8.575, 0.345, 13.243], [10.538, 4.93, 19.569], [1.915, 4.818, 22.276], [3.166, 1.317, 23.862], [7.119, 6.575, 24.229], [4.373, -0.753, 16.738], [1.931, 4.549, 19.091], [8.415, 8.32, 23.854], [4.635, 8.316, 22.469], [0.501, -0.429, 22.754], [8.416, 1.32, 23.858], [5.73, -0.707, 20.65], [8.416, 4.82, 23.861], [3.164, 4.815, 23.864], [0.501, 6.57, 22.755], [4.309, 6.568, 24.286], [2.061, 1.444, 20.188], [4.314, 3.066, 24.288], [8.721, 3.696, 19.545], [5.75, 6.568, 22.758], [7.999, 6.334, 19.685], [4.638, 4.818, 22.475], [9.486, 1.425, 19.687], [1.867, 6.567, 24.231], [0.504, 3.071, 22.759], [8.388, 4.353, 15.699], [7.547, -0.072, 17.687], [9.56, -0.432, 24.28], [9.887, 8.322, 22.463], [6.232, 8.95, 16.106], [4.308, -0.438, 24.282], [1.918, 1.327, 22.275], [3.704, 5.877, 17.672], [0.457, -0.124, 20.51], [4.181, 8.569, 18.343], [6.43, 0.828, 14.319], [5.755, 3.07, 22.762], [10.624, 6.574, 20.664], [10.187, 5.944, 16.185], [4.829, 4.721, 19.474], [4.64, 1.32, 22.475], [1.914, 8.318, 22.272], [9.563, 3.069, 24.282], [5.749, -0.432, 22.756], [8.774, 8.728, 20.268], [2.422, 7.408, 17.593], [1.871, 3.07, 24.237], [2.627, 0.416, 16.915], [9.888, 4.82, 22.472], [1.618, 6.18, 16.138], [7.059, 7.527, 15.566], [7.385, 5.118, 13.251], [5.578, 0.195, 12.446], [2.421, 1.409, 14.711], [8.379, 3.663, 17.473], [3.393, -0.038, 20.236], [7.139, 7.682, 13.791], [7.544, 0.961, 19.516], [3.533, 4.188, 18.515], [4.611, 2.619, 12.087], [3.833, 5.317, 15.502], [7.324, 7.899, 20.024], [4.788, 1.238, 11.304], [0.344, 0.714, 15.812], [0.868, 0.237, 17.3], [7.02, 8.563, 18.47], [0.427, 2.869, 20.592], [9.551, -0.191, 18.258], [3.33, 8.237, 15.971], [-0.038, 5.406, 14.24], [6.85, 4.148, 17.974], [0.161, 6.768, 18.196], [7.61, 0.503, 15.802], [2.432, 0.144, 12.866], [3.649, 2.42, 19.482]]}, "run_times": ["melt and quench of 2 cells with the learned potential PET-MAD, 64 runs (170 atoms): 3,049 to 9,246 s each on 4 vCPUs (AMD EPYC).", "r²SCAN relaxation, 128 runs (170 atoms): 120 to 1,245 s each on 16 vCPUs (AMD EPYC, Intel Xeon).", "HSE06 single point, 4 runs (170 atoms): 857 to 1,393 s each on 16 vCPUs (AMD EPYC, Intel Xeon)."]}